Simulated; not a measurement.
{"formula": "Li3Mn2US6", "space_group": "C2/m", "property": "relaxed structure and formation energy", "method": {"name": "r²SCAN", "program": "our DFT code", "known_error": "On compounds of Pa to Cm in our tests, with or without rVV10, it missed over 50 measured formation enthalpies by 0.07 to 0.08 eV per atom and 147 volumes by 2.2% on average. Its competing phases and elements may have used any of our builds. Put on one zero, their energies agreed within 0.13 meV per atom in nine of ten, but about one magnetic run in fifty ended in another state."}, "notes": ["A learned potential took the relaxation's first steps, and DFT finished it. No distortion of lower symmetry was looked for, except any that an order of spins or orbitals brings, so the crystal may be unstable against one.", "The values with spin–orbit coupling rest on a further run, with no atom moved and the spins started along c. All the others leave it out. With Pa to Cm we haven't tested the coupling's effect on the formation energy against measurement, and it can differ much between functionals and between programs.", "The hull is built from a list of measured and predicted phases of these elements, in the same method. Most of those were relaxed by a learned potential and then loosely by DFT, which in a few left the potential's cell as it was.", "In our tests the cohesive energies of 22 transition metals missed by 0.4 eV per atom on average, and a compound carries its elements' errors in proportion.", "In our tests the cohesive energies of Th to Cm missed by up to 1 eV per atom.", "A label such as Li1 counts that element's sites, in the structure's order.", "Our list of phases has no other structure of this formula, so none was compared.", "A partly filled 5f shell has several states in r²SCAN, and a calculation can end in one that is up to 0.1 eV per atom above the lowest, with another gap and another ranking of the magnetic orders.", "The moments on uranium are the spins alone, without the orbital moment, which opposes the spin and is usually as large or larger. The real moments on uranium, and their order, may be quite different, or they may vanish.", "Uranium has no stable isotope, so this crystal is radioactive.", "Its gap is called direct or indirect in the zone of the magnetic cell, which is twice as large as the crystal's primitive cell and folds its bands. r²SCAN puts the filled 5f levels of uranium too high and the empty ones too low, so the real gap may be much wider than r²SCAN's.", "With spin–orbit coupling a gap in r²SCAN is usually too narrow, so it needn't be nearer the real one than the gap without.", "r²SCAN can choose the wrong magnetic order, or give one to a crystal that really has none."], "caution": "Some of these results are doubtful; see the notes after them.", "values": {"formation_energy_eV_per_atom": -1.453, "energy_above_hull_meV_per_atom": 0, "cohesive_energy_eV_per_atom": 4.32, "band_gap_eV": 1.14, "gap_is_direct": false, "least_direct_gap_eV": 1.17, "density_g_per_cm3": 4.28, "volume_Å3_per_atom": 18.15, "magnetic_order": "antiferromagnetic", "kind_of_order_is_decided_in_this_method": false, "net_moment_μB_per_formula_unit": 0.0, "formation_energy_with_spin_orbit_eV_per_atom": -1.46, "band_gap_with_spin_orbit_eV": 0.99, "dimensions_of_bonding": 3, "is_polar": false, "nearest_neighbours_Å": {"Mn–S": 2.59, "U–S": 2.62, "Li–S": 2.64}, "neighbours": {"Li1": "6 S (2 at 2.64 and 4 at 2.66 Å) [LiS₆ octahedron]", "Li2": "6 S (2 at 2.64, 2 at 2.66 and 2 at 2.67 Å) [LiS₆ octahedron]", "Mn": "6 S (4 at 2.59 and 2 at 2.60 Å) [MnS₆ octahedron]", "U": "6 S at 2.62 Å [US₆ octahedron]", "S1": "2 Mn at 2.59 Å, 1 U at 2.62 Å and 3 Li (1 at 2.64 and 2 at 2.67 Å)", "S2": "2 Mn at 2.59 and 2.60 Å, 1 U at 2.62 Å and 3 Li (1 at 2.64 and 2 at 2.66 Å)"}, "shortest_distances_of_other_pairs_Å": {"Li–Li": 3.69, "Mn–U": 3.7, "Mn–Mn": 3.7, "Li–U": 3.73, "Li–Mn": 3.73}, "lowest_mixture_of_other_formulas": [{"formula": "Li3US4", "space_group": "P2/c", "share_of_atoms": 0.667, "formation_energy_eV_per_atom": -1.596, "structure_is_by_analogy": true}, {"formula": "MnS", "space_group": "F-43m", "share_of_atoms": 0.333, "formation_energy_eV_per_atom": -1.12, "structure_is_from": "the Materials Project"}], "energy_above_that_mixture_meV_per_atom": -15}, "structure": {"cell": {"a": 6.407, "b": 11.097, "c": 6.486, "beta": 109.18}, "sites": [["Li", "2a", 0, 0, 0], ["Li", "4g", 0, 0.3336, 0], ["Mn", "4h", 0, 0.1669, 0.5], ["U", "2d", 0, 0.5, 0.5], ["S", "4i", 0.2438, 0, 0.7417], ["S", "8j", 0.2489, 0.3317, 0.7431]], "relaxed_in": "r²SCAN", "before_relaxation": {"source": "a calculated one from the Alexandria database", "space_group": "C2/m", "cell": {"a": 6.384, "b": 11.056, "c": 6.497, "beta": 109.08}, "sites": [["Li", "2a", 0, 0, 0], ["Li", "4g", 0, 0.3345, 0], ["Mn", "4h", 0, 0.1668, 0.5], ["U", "2d", 0, 0.5, 0.5], ["S", "4i", 0.2429, 0, 0.7418], ["S", "8j", 0.2494, 0.3312, 0.7431]]}}, "repeats": [{"of": "relaxation and ground state", "report": ["VASP relaxed Li₃Mn₂US₆ again in r²SCAN, from our DFT code's structure but with its own starting spins, with VASP's own PAW files and energies of the elements. Our DFT code's values are in brackets.", "It has space group C2/m, with a = 6.409 Å (6.407 Å), b = 11.102 Å (11.097 Å), c = 6.489 Å (6.486 Å), β = 109.17° (109.18°), and no atom shifted by more than 0.006 Å within the cell.", "Formation energy: −1.465 eV per atom (−1.453).", "Volume: 18.17 Å³ per atom (18.15).", "Gap: 1.08 eV (1.14).", "Net moment: 1.00 μB per formula unit (0.00).", "Largest site moment: 4.32 μB (4.32).", "Magnetism: undecided, since the lowest states are too close to rank with confidence. One has opposed spins and no net moment, and the results here are for another, which is ferrimagnetic, with a net moment of 1.00 μB per formula unit (μ₀M = 0.053 T). Spins are opposed in all of the Mn–Mn pairs at 3.70 Å and in half of the Mn–U pairs at 3.70 Å. The moments within atomic spheres, whose radii are about 0.4 of each atom's shortest bond and so grow with it, are Mn ±4.29, U 1.19, S1 −0.04, S2 −0.04 μB.", "No state is clearly lower than this one, of those found from 23 collinear starts. On the structure relaxed from parallel spins, rougher runs with fewer k-points give the states these energies in meV per Mn or U atom, by the share of Mn–Mn pairs that are opposed: this order (all at 3.71 Å and half at 6.51 Å), −33; 1/3 at 3.71 Å and none at 6.51 Å, −28; 1/3 at 3.71 Å and all at 6.51 Å, −28; 1/3 at 3.71 Å and 1/4 at 6.51 Å, −28; parallel on Mn with U opposed, 0. With each relaxed and with the full k-points, this state lies 33 meV per Mn or U atom below the state whose large Mn spins are parallel. The gap depends on the order: in r²SCAN and on the same k-points, the other state, with opposed spins and no net moment, has a gap that is 0.12 eV wider. The list leaves out further states, from −27 up.", "The fillings of the 5f orbitals in these states weren't compared, so some of the difference between them may not be a coupling of the spins. A test from parallel spins can end in the filling that they have here, and so can't rule that out.", "This order shifts atoms by up to 0.01 Å, which is averaged out in the structure above."], "run_times": {"this_calculation": ["The learned potential PET-OMat, finite-difference Hessian to precondition DFT's relaxation, 3 runs: from 8 s to 11 s (both of those: 12 atoms) on 4 vCPUs, summing to 27 s."]}}], "notes_on_the_results": {"notes": ["Through its 6 S, each Li shares edges with 6 Li, 4 Mn and 2 U, and corners with 4 Mn and 2 U. Through its 6 S, Mn shares edges with 6 Li, 3 Mn and 3 U, and corners with 6 Li. Through its 6 S, U shares edges with 6 Li and 6 Mn, and corners with 6 Li.", "The formation energy is relative to bcc Li, antiferromagnetic δ-Mn (lower in r²SCAN than its usual form), α-U and orthorhombic S₈.", "The MnS in the mixture lies 45 meV per atom below its usual form, which is in space group Fm-3m (COD 9008675).", "The relaxed crystal is itself among the listed phases, one from Alexandria.", "The magnetic order is undecided, since the lowest states are too close to rank with confidence.", "The gap depends on the order: in r²SCAN and on the same k-points, another state, with a net moment of 1.0 μB per formula unit, has a gap that is 0.13 eV narrower."]}, "run_times": {"relaxation_and_ground_state": ["The learned potential PET-OMat, first guess at the structure, which DFT may not use (12 atoms): 14 s on 4 vCPUs (AMD EPYC).", "Our DFT code, r²SCAN single point, 7 runs (12 atoms, spin-polarised): from 10 s (45 k-points) to 26 s (100 k-points, light settings) on 4 vCPUs, summing to 1.7 min.", "Our DFT code, r²SCAN single point, 20 runs (spin-polarised): from 6 s (24 atoms, 50 k-points, light settings) to 36 s (24 atoms, 96 k-points) on 16 vCPUs, summing to 5.3 min.", "Our DFT code, r²SCAN relaxation, 3 runs (spin-polarised): from 37 s (12 atoms, 100 k-points, 7 steps) to 74 s (24 atoms, 24 k-points, 4 steps) on 16 vCPUs, summing to 2.5 min.", "Our DFT code, r²SCAN single point with band energies, 3 runs (24 atoms, spin-polarised): from 11 s (18 k-points, bands at 10 k-points) to 80 s (96 k-points, bands at 81 k-points) on 16 vCPUs (Intel Xeon), summing to 2.4 min.", "Our DFT code, r²SCAN+SOC single point with band energies, 2 runs (24 atoms, 18 k-points): 30 s (with a search for the band edges over many further k-points) and 43 s (bands at 10 k-points) on 16 vCPUs (Intel Xeon).", "Together these used 3.2 vCPU-hours."]}}